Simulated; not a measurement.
{"formula": "Na2WO4", "space_group": "Fd-3m", "property": "relaxed structure and ground state", "method": {"name": "PBE0", "program": "dft", "in_general": "The crystal is relaxed with density functional theory in a plane-wave PAW code, using PBE0, a hybrid functional with a quarter of exact exchange, with spin. DFT starts from a learned potential's guess (PET-MAD or PET-OMat) where that lies near the starting structure, and from the starting structure too where the guess goes far. A few collinear magnetic orders are tried wherever a moment survives, and the relaxation keeps the starting symmetry unless such an order lowers it. All this is at 0 K, for perfectly ordered crystals, without zero-point energy, spin–orbit coupling, a Hubbard U or long-range dispersion forces. Here r²SCAN relaxes each crystal first and searches its magnetic orders. PBE0 then relaxes it again on a coarser k-mesh, and its energy is corrected to the usual mesh by the change that r²SCAN shows between the two. In HSE06, where we tested it, that leaves an error of about 2 meV per atom in an insulator, and up to 20 in a metal. Where both functionals give a crystal no moments and a gap of over 0.15 eV, and r²SCAN shows that the coarser mesh displaces its structure, that is corrected in the same way."}, "values": {"volume_Å3_per_atom": 13.65, "density_g_per_cm3": 5.11, "formation_energy_eV_per_atom": -2.172, "band_gap_eV": 7.45, "least_direct_gap_eV": 7.45, "magnetic_order": "none"}, "structure": {"origin_choice": 2, "cell": {"a": 9.143}, "sites": [["Na", "16c", 0, 0, 0], ["W", "8b", 0.375, 0.375, 0.375], ["O", "32e", 0.2628, 0.2628, 0.2628]], "relaxed_in": "PBE0", "starting_structure": "a measured one from the Crystallography Open Database", "before_relaxation": {"space_group": "Fd-3m", "origin_choice": 2, "cell": {"a": 9.13}, "sites": [["Na", "16c", 0, 0, 0], ["W", "8b", 0.375, 0.375, 0.375], ["O", "32e", 0.2622, 0.2622, 0.2622]]}}, "measured": ["Measured at 298 K: a = 9.130 Å (Fortes, Acta Crystallographica E, 2015; COD 2240656). The relaxed volume is 0.4% larger. In the measured cell, the relaxed fractional coordinates put every atom within 0.01 Å of its measured place."], "notes_on_the_results": {"notes": ["Relaxed Na₂WO₄: space group Fd-3m, 14 atoms in the primitive cell, 13.65 Å³ per atom, 5.11 g/cm³", "Neighbours: Na has 6 O at 2.41 Å [NaO₆ octahedron, angles 85 to 95°]. W has 4 O at 1.78 Å [WO₄ tetrahedron]. O has 1 W at 1.78 Å and 3 Na at 2.41 Å. The shortest Na–Na distance is 3.23 Å, Na–W 3.79 Å and W–W 3.96 Å.", "Formation energy: −2.172 eV per atom, from bcc Na (space group Im-3m), bcc W (space group Im-3m) and O₂ molecules.", "Magnetism: no moments.", "r²SCAN had relaxed the crystal to 13.41 Å³ per atom.", "Band gap (PBE0): 7.45 eV, direct, at Γ. On this structure r²SCAN's gap is 5.76 eV, and direct."]}, "run_times": {"this_calculation": ["r²SCAN single point, 4 runs (14 atoms): from 2 s (16 k-points) to 13 s (4×4×4 k-mesh, spin-polarised) on 4 vCPUs, summing to 24 s.", "r²SCAN relaxation (14 atoms, 4×4×4 k-mesh, 4 steps): 9 s on 4 vCPUs (AMD EPYC).", "PBE0 relaxation (14 atoms, 16 k-points, 4 steps): 57 s on 16 vCPUs (AMD EPYC).", "r²SCAN single point with band energies, 2 runs (14 atoms, 4×4×4 k-mesh): 3 s (bands at 2 k-points) and 6 s (bands at 32 k-points) on 4 vCPUs (AMD EPYC).", "PBE0 single point with band energies (14 atoms, 3×3×3 k-mesh, bands at 1 k-point): 10 s on 16 vCPUs (Intel Xeon).", "Together these used 21 vCPU-minutes."]}}